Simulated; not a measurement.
{"formula": "CaGa2Br4", "space_group": "C2/m", "property": "electric field gradients and quadrupole couplings", "method": {"name": "r²SCAN+rVV10", "program": "dft", "known_error": "In our tests on 74 crystals, 83 quadrupole couplings of various elements lay typically 10% from the measured ones, and within 25% four times in five, though small ones can be far off."}, "notes": ["The gradients are for atoms at rest. Vzz is the tensor's principal value of largest size. A coupling is the size of eQVzz/h, for the isotope's tabulated quadrupole moment Q (Stone, IAEA, INDC(NDS)-0833, 2021). A site's number counts its element's sites in the structure's order.", "The remaining notes are on the crystal's structure and ground state.", "The gap of a halide in r²SCAN+rVV10 is typically 25 to 35% too narrow, by our tests."], "caution": "The crystal's structure or ground state is in some doubt; see the notes after the results.", "structure": {"cell": {"a": 12.134, "b": 4.252, "c": 9.62, "beta": 123.83}, "sites": [["Ca", "2a", 0, 0, 0], ["Ga", "4i", 0.3506, 0, 0.3991], ["Br", "4i", 0.0912, 0, 0.3532], ["Br", "4i", 0.3094, 0, -0.1051]], "relaxed_in": "r²SCAN+rVV10", "starting_structure": "a calculated one from the Alexandria database"}, "values": {"sites": {"Ca": {"Vzz_1e21_V_per_m2": 1.57, "asymmetry": 0.55, "isotope": "43Ca", "quadrupole_coupling_size_MHz": 1.55, "highest_NQR_line_MHz": 0.322}, "Ga": {"Vzz_1e21_V_per_m2": -2.14, "asymmetry": 0.37, "isotope": "69Ga", "quadrupole_coupling_size_MHz": 8.83, "highest_NQR_line_MHz": 4.52}, "Br1": {"Vzz_1e21_V_per_m2": 4.73, "asymmetry": 0.79, "Vzz_axis": "at 55° to its shortest bond (to Ga)", "isotope": "79Br", "quadrupole_coupling_size_MHz": 35.3, "highest_NQR_line_MHz": 19.4}, "Br2": {"Vzz_1e21_V_per_m2": -9.82, "asymmetry": 0.27, "Vzz_axis": "at 67° to its shortest bond (to Ca)", "isotope": "79Br", "quadrupole_coupling_size_MHz": 73.3, "highest_NQR_line_MHz": 37.1}}}, "ground_state": {"method": "r²SCAN+rVV10", "program": "dft", "energy_above_hull_meV_per_atom": 103, "magnetic_order": "none"}, "notes_on_the_results": {"notes": ["By Löwdin's projections, Br1's p orbital along the axis of Vzz holds 1.74 electrons, and the two across it 1.79 each on average; Br2's p orbital along the axis of Vzz holds 1.87 electrons, and the two across it 1.78 each on average. These counts move charge from anions to cations, so they compare only between sites with like neighbours, and to about 0.03 electron. In our tests an imbalance of under 0.2 electron followed the gradient poorly.", "The remaining notes are on the crystal's structure and ground state.", "The crystal's relaxation moved far from the starting structure."]}, "run_times": {"this_property": ["r²SCAN+rVV10 single point with electric field gradients (7 atoms, 200 k-points): 22 s on 4 vCPUs (Intel Xeon).", "r²SCAN+rVV10 single point (7 atoms, 200 k-points): 30 s on 4 vCPUs (Intel Xeon).", "Together these used 3.5 vCPU-minutes."]}}